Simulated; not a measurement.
{"material": "P-6m2 WN(10-10) on P-62m TaN(11-20)", "family": "joints between two conductors", "design": {"substrate": "TaN", "film": "WN", "fit": 1}, "method": "One abrupt interface between two stoichiometric slabs in vacuum, at 0 K, with the film strained to the substrate. Indices are on the axes of each space group's standard setting. Each crystal was relaxed beforehand in r²SCAN+rVV10 in VASP. The learned potential PET-MAD ranked its faces and endings, and with D3 chose the arrangement, and but for magnetic metals and some other magnets set the film's thinning and inner displacements and each slab's far face, which DFT holds as they are. r²SCAN+rVV10 in our DFT code (PAW, 480 eV, dipole correction) relaxed up to 6 Å on each side of the interface, and the same atoms of each slab alone, for up to three pairs of endings. The values are those of the pair with the highest work of separation less the cost of its two cuts, which is the potential's less what the bare slabs gain in DFT. That pair's bare substrate is then looked up in a table, made once beforehand, of the slabs that this library's calculations relaxed for the same cut of that face. The lowest in the same cell and on the same k-mesh is taken, unless one on another mesh, or in a smaller cell that tiles this one, is clearly lower. Any with more paired anions is passed over. The table's slab is run as it stands, in this cell and on this k-mesh, and here it's 0.43 J/m² lower than the search's own. So the work of separation, the substrate's bare levels and the contact potential are that slab's. The bare film is the search's own, and may not be its lowest.", "check_against_measurements": {"summary": "The works were compared with published values for 30 pairs. The 6 pairs of solid elements, whose values rest on estimated surface energies, were 0.27 J/m² off (root mean square), but the 24 of a metal on a carbide, nitride or boride, mostly measured as liquid drops and then raised by 28% (the median by which the solid metals' calculated surface energies exceed their liquids' measured surface tensions), were 1.3 J/m² too high on average, and their differences hardly beat predicting none (1.15 against 1.26 J/m²). The work functions of 41 faces, nearly all of elements, were 0.31 eV off, and 0.11 eV too low on average. Works between other compounds, and the distance, are unchecked. About a fifth of the library was added after this comparison: most of its magnets, ordered alloys and semimetals, every crystal of over 24 atoms, and those with Pr, Nd or a noble gas.", "properties": {"work of separation": {"bar": "missed, with an error in a change of 1.18 J/m², against a bar of 0.45 and 1.44 for predicting no change", "least_change_taken_as_resolved": "1.45 J/m²"}, "contact potential": {"bar": "missed, with an error in a change of 0.41 eV, against a bar of 0.30 and 0.82 for predicting no change", "least_change_taken_as_resolved": "0.45 eV"}}}, "warnings": ["Nothing tests how far the two crystals would react in time, or whether this interface could be grown. Other faces, endings or oxygen contents can give very different values."], "caution": "Some of these results are doubtful; see the notes after them.", "substrate": {"formula": "TaN", "space_group": "P-62m", "lattice_lengths_A": [5.193, 5.193, 2.905], "face": "(11-20)", "cells_in_the_ending": 1, "outer_planes_before_relaxing": "N₂, N at 0.5 Å, Ta₃ at 1.0 Å, N₂ at 2.6 Å", "on_the_relaxed_bare_face": "each element's outermost atom lies at a depth of 0.0 Å for N and 0.6 Å for Ta", "bare_work_function_eV": 5.08}, "film": {"formula": "WN", "space_group": "P-6m2", "lattice_lengths_A": [2.845, 2.845, 2.888], "face": "(10-10)", "cells_in_the_ending": 1, "outer_planes_before_relaxing": "N, W at 0.8 Å, N at 2.5 Å", "on_the_relaxed_bare_face": "each element's outermost atom lies at a depth of 0.0 Å for N and 0.7 Å for W", "note": "The lattice lengths are the unstrained crystal's, and the bare levels the strained film's.", "bare_work_function_eV": 5.2}, "fit": "3 cells of WN(10-10) on 1 of TaN(11-20), with [1-210] along [0001], in 26.1 Å² and 60 atoms; the film is strained by +3.8% and +2.1% in the plane and −1.9% along its normal", "values": {"work_of_separation_J_per_m2": null, "shortest_distance_across_A": 2.01, "contact_potential_eV": 0.12}, "standard_errors": {}, "definitions": {"work_of_separation_J_per_m2": "The energy to part the interface into two relaxed slabs, with the film still strained.", "shortest_distance_across_A": "The shortest distance between an atom of the substrate and one of the film.", "contact_potential_eV": "The film's work function less the substrate's, on the bare faces that join."}, "search": ["TaN ends, before relaxing and in one cell of its face, in N₂, N at 0.5 Å, Ta₃ at 1.0 Å, N₂ at 2.6 Å", "WN ends, before relaxing and in one cell of its face, in N, W at 0.8 Å, N at 2.5 Å"], "other_endings": [], "bonding": "shortest distance across 2.01 Å (W–N, the film's atom first); contacts within 1.17 times their covalent radii and 0.7 Å of both atoms' shortest: W–N 11.5 per nm² at 2.01–2.30 Å, N–Ta 15.3 per nm² at 2.24–2.69 Å", "structure": {"cell_A": [[2.905, 0.0, 0.0], [0.0, 8.994, 0.0], [0.0, 0.0, 36.0]], "symbols": "Ta Ta Ta N N N Ta Ta Ta N N N Ta Ta Ta N N N Ta Ta Ta N N N Ta Ta Ta N N N W N W N W N W N W N W N W N W N W N W N W N W N W N W N W N", "substrate_atoms": 30, "positions_from_the_learned_potential_A": [[0.0, 0.01, 6.52], [1.45, 6.02, 6.86], [1.45, 3.0, 6.87], [0.0, 4.51, 6.77], [2.9, 7.41, 7.71], [0.0, 1.61, 7.71], [2.9, 4.5, 9.15], [1.46, 1.49, 9.31], [1.45, 7.51, 9.31], [0.0, 0.0, 9.87], [0.0, 2.79, 10.26], [0.0, 6.21, 10.25], [0.0, 0.0, 11.87], [1.45, 6.0, 11.87], [1.45, 3.0, 11.87], [0.0, 4.5, 12.43], [0.0, 7.23, 12.89], [0.0, 1.77, 12.89], [2.9, 4.49, 14.47], [1.45, 1.5, 14.47], [1.45, 7.49, 14.47], [2.9, 8.99, 15.06], [2.9, 2.74, 15.47], [2.9, 6.24, 15.47], [2.9, 8.98, 17.09], [1.45, 5.97, 17.08], [1.45, 3.0, 17.08], [2.9, 4.49, 17.69], [2.9, 7.21, 17.9], [2.9, 1.77, 17.89], [2.9, 4.5, 29.48], [1.44, 3.01, 28.84], [1.44, 4.5, 27.21], [2.89, 3.01, 26.37], [2.9, 4.51, 24.77], [1.44, 3.01, 23.97], [1.44, 4.5, 22.37], [2.9, 3.0, 21.6], [2.9, 4.48, 19.95], [1.45, 3.06, 19.36], [2.9, 1.5, 29.48], [1.44, 0.01, 28.84], [1.44, 1.5, 27.21], [2.89, 0.01, 26.37], [2.9, 1.51, 24.77], [1.44, 0.01, 23.97], [1.44, 1.5, 22.34], [2.9, 0.01, 21.57], [2.9, 1.51, 19.9], [1.45, 8.98, 19.23], [2.9, 7.5, 29.48], [1.44, 6.0, 28.84], [1.44, 7.5, 27.21], [2.89, 6.01, 26.37], [2.9, 7.5, 24.77], [1.44, 6.01, 23.97], [1.44, 7.51, 22.34], [2.9, 6.03, 21.6], [2.9, 7.46, 19.9], [1.45, 5.91, 19.36]], "relaxed_positions_A": [[0.0, 0.01, 6.52], [1.45, 6.02, 6.86], [1.45, 3.0, 6.87], [0.0, 4.51, 6.77], [2.9, 7.41, 7.71], [0.0, 1.61, 7.71], [2.9, 4.5, 9.15], [1.46, 1.49, 9.31], [1.45, 7.51, 9.31], [0.0, 0.0, 9.87], [0.0, 2.79, 10.26], [0.0, 6.21, 10.25], [0.0, 0.0, 11.87], [1.45, 6.0, 11.87], [1.45, 3.0, 11.87], [0.0, 4.5, 12.43], [0.0, 7.23, 12.89], [0.0, 1.77, 12.89], [2.9, 4.5, 14.47], [1.45, 1.52, 14.46], [1.45, 7.47, 14.47], [2.9, 8.99, 14.98], [2.91, 2.75, 15.48], [2.9, 6.25, 15.5], [2.9, 8.98, 17.0], [1.45, 5.99, 17.14], [1.45, 3.0, 17.11], [2.91, 4.5, 17.71], [2.9, 7.24, 17.92], [2.91, 1.74, 17.86], [2.9, 4.76, 29.54], [1.45, 3.26, 28.9], [1.45, 4.76, 27.27], [2.9, 3.27, 26.43], [2.91, 4.76, 24.82], [1.45, 3.26, 24.02], [1.45, 4.92, 22.4], [2.91, 2.85, 21.47], [2.9, 4.4, 20.01], [1.45, 3.03, 19.35], [2.9, 1.76, 29.54], [1.45, 0.26, 28.9], [1.45, 1.76, 27.27], [2.9, 0.27, 26.43], [2.91, 1.76, 24.82], [1.45, 0.26, 24.02], [1.45, 1.7, 22.39], [2.9, 0.2, 21.62], [2.91, 1.51, 19.88], [1.45, 9.01, 19.26], [2.9, 7.76, 29.54], [1.45, 6.26, 28.9], [1.45, 7.75, 27.27], [2.9, 6.26, 26.43], [2.91, 7.76, 24.82], [1.45, 6.26, 24.02], [1.45, 7.81, 22.45], [2.9, 6.45, 21.72], [2.9, 7.47, 19.91], [1.45, 5.92, 19.48]], "largest_force_eV_per_A": 0.054}, "notes_on_the_results": {"warnings": ["Alone, the slab of TaN has rearranged, moving an atom of Ta by 1.5 Å. Its bare levels are that slab's, and the work is measured against it.", "The method joins the film to the table's slab again only where under 0.5 J/m² of work is left, so this joined cell is the search's own, and may not be the lowest. A lower one would have a higher work, and could have another line-up and dipole.", "The comparison with measurements had each search's own bare slabs and joined cell, so it doesn't test a work that is found this way."], "why_null": "Values of work_of_separation_J_per_m2 that aren't known to be sound are left out."}, "run_times": ["structure search with the learned potential PET-MAD and D3 (60 atoms): 123 s on 16 vCPUs (AMD EPYC).", "r²SCAN+rVV10 relaxation of a slab in our DFT code, 4 runs (30 to 60 atoms): 26 to 224 s each on 16 vCPUs (AMD EPYC).", "r²SCAN+rVV10 single point of a slab in our DFT code, 3 runs (30 to 60 atoms): 25 to 95 s each on 16 vCPUs (AMD EPYC, Intel Xeon).", "r²SCAN+rVV10 single point of the table's slab in our DFT code (30 atoms): 24 s on 16 vCPUs (AMD EPYC)."]}